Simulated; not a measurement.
{"material": "amorphous SiO₂/largely crystalline HfO₂ with an oxide layer of 50% Dy and 50% In, at 3.6×10¹⁴ cations/cm²", "family": "thinner and thicker dipole layers between amorphous silica and largely crystalline hafnia", "design": {"dopant": "Dy", "codopant": "In", "share": 50, "cations": 4}, "added_cations_1e14_per_cm2": {"Dy": 1.81, "In": 1.81}, "method": "Learned potentials made this structure. NEP89 quenched the two films, and PET-MAD relaxed them, and then, with every mass set to 25 u, melted the middle of the stack at 5000 K, held it at 3200 K for 4.5 ps, cooled it to 1400 K in 9 ps and then to 100 K, and relaxed it. r²SCAN in our DFT code at 500 eV (PAW, Γ point, dipole correction) then relaxed it for up to 12 steps, towards 0.12 eV/Å. Atoms tagged 0 stayed where the potentials put them, and those tagged 2 moved as one body. The undoped stacks' and crystalline oxides' values were calculated beforehand in our DFT code, with the same PAW files. A threshold shift is the vacuum step of a blank, which is the same stack with a layer of HfO₂, less this stack's. The learned potential is poor for open 4f shells, so it melted Y in place of Dy, and only the DFT relaxation tells the two apart. There Dy is trivalent, with its 4f electrons held in the core, so their levels are left out of the gap. The blank's layer has as many cations as this one. What HSE06 adds to the blank is taken from a blank with eight. No cell was tested for whether bonds still join the silica to the hafnia.", "check_against_measurements": "At this dose the method failed its check. With La, Al and Y, mean shifts from the blank were 0.165 V off, where predicting no shift gives 0.166, though the three came out in the measured order. From the stack with no layer, which wasn't the check's zero, they were 0.05 V off. The measured values were interpolated or scaled from other doses, and the other elements and quantities are unchecked at this one. Measured with Dy alone, in other stacks: about −0.25 V from a 1 nm cap, of which an unknown share reached the interface (Van Elshocht et al., Journal of Vacuum Science and Technology B 27, 209, 2009). No measured shift was compared for In.", "limits": "There is no silicon channel, gate metal or fixed charge, and the layer was put at the interface by hand. The potentials have no explicit long-range electrostatics. PET-MAD's energies favour large dipoles more than r²SCAN's do, so it probably exaggerates differences between layers. The slab's free faces can set its gap. The melt's height is fixed by an assumed volume for each oxide, which the added thickness mostly repeats.", "note": "This is one small glass. Its step scatters from glass to glass by 0.6 to 1.2 V, depending on the layer, so only the mean of many is a prediction. A state's shares are as our DFT code divides it among the atoms, and another division would give other shares.", "caution": "Some of these results are doubtful; see the notes after them.", "zero_of_the_shifts": "The blank only adds HfO₂ to HfO₂, which should shift nothing, yet its vacuum step lies 0.21 ± 0.05 V from that of the stack with no layer, for an unknown cause. So the zero of these shifts is unsure by about that much, and those from the blank were mostly more negative than the measured ones. This layer's mean shift is negative from the blank and positive from the stack with no layer, so the calculation doesn't show which way it moves a threshold.", "threshold_shift_of_all_cells_V": {"mean": -0.118, "standard_error": 0.064, "cells": 128, "mean_from_the_stack_with_no_layer": 0.095}, "r2SCAN": {"vacuum_step_hafnia_less_silica_eV": -2.518, "slab_gap_eV": 3.058, "highest_filled_state_shares": {"O": 0.97, "Si": 0.03, "Hf": 0.0, "Dy": 0.0, "In": 0.0}, "lowest_empty_state_shares": {"O": 0.48, "Si": 0.01, "Hf": 0.08, "Dy": 0.02, "In": 0.41}, "threshold_shift_V": 2.193, "largest_force_left_eV_per_angstrom": 0.086, "dopants": {"Dy": {"effective_coordination_number": 5.33, "oxygen_bond_angstrom": 2.307, "share_of_its_oxygens_on_Si": 0.18, "share_of_its_oxygens_on_Hf": 0.82}, "In": {"effective_coordination_number": 4.26, "oxygen_bond_angstrom": 2.119, "share_of_its_oxygens_on_Si": 0.0, "share_of_its_oxygens_on_Hf": 0.88}}, "Si_O_Si_bridges": 43, "oxygens_on_one_Si": 10, "O_O_bonds": 0}, "structure_from_the_learned_potentials": {"cell_angstrom": [10.5, 10.5, 28.0], "elements": "O Si O O O O Si O O O Si O O O Si O O Si O Si O Si O O O Si O Si Si O Si Si O O O O Si O O O O O Si O O O O O Si Si Si Si O O O O O O O O Si O O Si Si Si O O Si O Si O Hf O O O Hf Hf Hf O O O Hf Hf O O O Hf Hf O O Hf O O O O Hf O O Hf Hf Hf O O O O O O Hf O Hf O O O O O Hf O Hf Hf O Hf O Hf O O O O O O Hf O Hf O O O O O Hf Hf O O O O Dy O O Dy In O In O O O", "tags": "1010111101100101101110101000101111011100001000010010101001000001011011002222222111221221121211111221122211222111212121212121212122112212121112111111111111", "positions_angstrom": [[4.581, 4.056, 12.065], [9.276, 6.598, 8.845], [2.917, 7.794, 10.712], [2.996, 5.014, 5.128], [1.418, 0.421, 12.854], [7.449, 7.705, 12.098], [0.483, 9.73, 13.469], [3.442, 9.716, 15.006], [1.563, 6.036, 6.859], [8.862, 6.251, 10.415], [5.007, 0.384, 12.138], [9.256, 2.443, 7.412], [2.486, 1.594, 8.852], [5.935, 0.586, 16.214], [8.118, 1.306, 7.301], [8.124, 1.207, 11.407], [2.145, 2.949, 12.741], [5.619, 5.34, 8.399], [5.438, 8.49, 10.52], [3.88, 9.013, 10.371], [9.995, 2.144, 13.073], [3.418, 9.474, 7.382], [4.674, 1.401, 13.323], [8.483, 7.932, 8.326], [7.705, 1.303, 14.118], [4.455, 5.193, 5.831], [5.246, 6.572, 5.468], [1.819, 4.564, 6.195], [7.231, 1.558, 15.659], [4.248, 5.209, 7.489], [5.982, 8.316, 12.044], [1.617, 2.704, 9.639], [3.172, 6.496, 14.547], [0.744, 1.964, 10.777], [0.328, 7.123, 8.791], [7.016, 5.17, 12.074], [8.762, 1.047, 12.897], [2.258, 5.45, 12.178], [0.644, 3.569, 8.7], [4.739, 2.2, 7.545], [10.146, 8.079, 6.417], [4.772, 8.794, 6.806], [8.226, 6.275, 11.962], [6.522, 4.073, 7.88], [7.016, 1.912, 6.267], [3.622, 9.763, 8.985], [6.17, 6.789, 7.927], [5.618, 0.954, 10.753], [5.922, 2.996, 6.789], [5.887, 7.631, 6.553], [7.006, 1.635, 10.294], [8.675, 8.676, 6.901], [3.696, 10.073, 11.621], [8.685, 10.321, 6.95], [2.702, 3.705, 10.291], [0.257, 4.085, 6.092], [2.465, 3.141, 6.717], [9.116, 6.092, 13.296], [2.119, 8.528, 7.235], [7.323, 1.287, 8.716], [10.026, 3.853, 7.546], [3.101, 0.407, 6.649], [5.366, 3.873, 5.529], [5.914, 4.409, 11.194], [0.922, 7.451, 7.298], [0.971, 1.894, 12.384], [6.717, 3.204, 10.493], [9.201, 5.213, 7.946], [2.956, 4.055, 11.849], [5.401, 5.358, 9.974], [3.167, 1.871, 7.397], [7.318, 8.254, 6.063], [9.707, 2.408, 21.342], [8.352, 9.411, 22.803], [3.102, 5.907, 22.813], [8.352, 5.907, 22.804], [9.72, 5.906, 21.336], [7.05, 4.155, 22.442], [9.72, 9.408, 21.334], [6.929, 1.901, 18.653], [2.521, 2.148, 15.426], [8.606, 7.48, 17.471], [1.805, 7.657, 22.443], [7.057, 7.658, 22.434], [4.174, 2.193, 19.174], [8.294, 0.671, 20.853], [5.902, 2.409, 22.871], [8.606, 0.696, 18.579], [6.226, 4.713, 16.707], [3.044, 4.15, 20.862], [1.74, 8.932, 18.514], [1.797, 0.659, 22.45], [9.762, 5.845, 19.209], [0.477, 7.52, 16.456], [8.508, 1.213, 16.616], [3.514, 0.423, 17.322], [0.018, 7.656, 18.406], [0.65, 2.408, 22.872], [5.573, 4.155, 21.058], [3.558, 7.712, 18.641], [3.164, 4.376, 18.696], [4.468, 5.908, 21.34], [0.324, 4.155, 21.06], [5.912, 5.913, 22.862], [0.85, 0.681, 17.44], [8.367, 4.389, 16.788], [3.056, 7.66, 20.858], [5.572, 0.662, 21.058], [4.455, 2.409, 21.349], [9.521, 2.459, 19.178], [2.363, 1.002, 18.834], [5.469, 7.685, 17.639], [5.913, 9.406, 22.864], [4.329, 5.946, 19.341], [5.582, 7.659, 21.046], [9.449, 10.069, 12.991], [7.05, 0.66, 22.441], [7.026, 9.758, 18.644], [4.467, 9.409, 21.342], [7.113, 7.638, 18.693], [3.093, 2.41, 22.831], [2.713, 7.255, 12.622], [8.294, 4.148, 20.854], [5.483, 0.589, 18.336], [0.66, 5.911, 22.867], [4.832, 7.564, 12.951], [3.101, 9.41, 22.814], [4.361, 9.524, 19.295], [0.324, 0.662, 21.059], [3.042, 0.671, 20.863], [1.873, 9.499, 16.408], [1.976, 6.026, 18.325], [1.799, 4.155, 22.449], [8.344, 2.409, 22.822], [1.084, 8.296, 13.06], [0.334, 7.658, 21.049], [4.191, 4.578, 17.009], [8.307, 7.66, 20.849], [4.067, 1.074, 15.166], [8.602, 4.278, 18.739], [9.648, 9.382, 19.183], [0.66, 9.405, 22.865], [1.778, 2.895, 18.416], [3.133, 7.837, 16.694], [9.081, 6.075, 15.452], [6.606, 6.165, 15.496], [0.434, 4.586, 15.977], [4.841, 7.688, 15.267], [0.842, 2.604, 16.46], [0.515, 9.882, 15.074], [1.993, 5.964, 16.102], [6.076, 9.793, 12.753], [6.402, 2.962, 15.727], [6.912, 5.448, 18.615]]}, "structure_after_r2SCAN": {"cell_angstrom": [10.5, 10.5, 28.0], "elements": "O Si O O O O Si O O O Si O O O Si O O Si O Si O Si O O O Si O Si Si O Si Si O O O O Si O O O O O Si O O O O O Si Si Si Si O O O O O O O O Si O O Si Si Si O O Si O Si O Hf O O O Hf Hf Hf O O O Hf Hf O O O Hf Hf O O Hf O O O O Hf O O Hf Hf Hf O O O O O O Hf O Hf O O O O O Hf O Hf Hf O Hf O Hf O O O O O O Hf O Hf O O O O O Hf Hf O O O O Dy O O Dy In O In O O O", "tags": "1010111101100101101110101000101111011100001000010010101001000001011011002222222111221221121211111221122211222111212121212121212122112212121112111111111111", "positions_angstrom": [[4.616, 4.052, 12.06], [9.276, 6.598, 8.845], [3.034, 7.729, 10.633], [2.996, 5.014, 5.128], [1.498, 0.39, 12.729], [7.544, 7.734, 12.041], [0.576, 9.715, 13.374], [3.557, 9.77, 14.877], [1.563, 6.036, 6.859], [8.864, 6.214, 10.386], [5.062, 0.371, 12.09], [9.256, 2.443, 7.412], [2.486, 1.594, 8.852], [6.066, 0.654, 16.094], [8.118, 1.306, 7.301], [8.216, 1.167, 11.321], [2.2, 2.924, 12.707], [5.619, 5.34, 8.399], [5.538, 8.528, 10.434], [3.958, 8.988, 10.327], [10.066, 2.086, 13.063], [3.418, 9.474, 7.382], [4.742, 1.432, 13.235], [8.483, 7.932, 8.326], [7.756, 1.242, 13.982], [4.455, 5.193, 5.831], [5.246, 6.572, 5.468], [1.819, 4.564, 6.195], [7.353, 1.601, 15.508], [4.248, 5.209, 7.489], [6.076, 8.33, 11.952], [1.631, 2.717, 9.622], [3.362, 6.496, 14.438], [0.746, 1.988, 10.752], [0.328, 7.123, 8.791], [7.024, 5.212, 12.088], [8.848, 0.992, 12.803], [2.278, 5.424, 12.159], [0.644, 3.569, 8.7], [4.739, 2.2, 7.545], [10.146, 8.079, 6.417], [4.772, 8.794, 6.806], [8.262, 6.275, 11.921], [6.522, 4.073, 7.88], [7.016, 1.912, 6.267], [3.622, 9.763, 8.985], [6.17, 6.789, 7.927], [5.664, 0.962, 10.722], [5.922, 2.996, 6.789], [5.887, 7.631, 6.553], [7.052, 1.645, 10.281], [8.675, 8.676, 6.901], [3.768, 10.02, 11.598], [8.685, 10.321, 6.95], [2.736, 3.702, 10.265], [0.257, 4.085, 6.092], [2.465, 3.141, 6.717], [9.221, 6.094, 13.197], [2.119, 8.528, 7.235], [7.323, 1.287, 8.716], [10.026, 3.853, 7.546], [3.101, 0.407, 6.649], [5.366, 3.873, 5.529], [5.955, 4.412, 11.2], [0.922, 7.451, 7.298], [1.029, 1.876, 12.337], [6.796, 3.211, 10.538], [9.201, 5.213, 7.946], [2.998, 4.04, 11.82], [5.426, 5.345, 9.978], [3.167, 1.871, 7.397], [7.318, 8.254, 6.063], [9.882, 2.447, 21.157], [8.527, 9.451, 22.618], [3.276, 5.947, 22.627], [8.527, 5.947, 22.619], [9.895, 5.946, 21.15], [7.226, 4.194, 22.256], [9.895, 9.448, 21.149], [7.108, 1.947, 18.484], [2.553, 2.109, 15.314], [8.776, 7.535, 17.294], [1.98, 7.697, 22.257], [7.232, 7.698, 22.249], [4.335, 2.26, 19.01], [8.468, 0.711, 20.667], [6.077, 2.449, 22.685], [8.797, 0.731, 18.384], [6.405, 4.778, 16.507], [3.219, 4.19, 20.676], [1.906, 8.955, 18.364], [1.972, 0.699, 22.264], [9.924, 5.874, 19.027], [0.658, 7.567, 16.307], [8.669, 1.3, 16.435], [3.659, 0.478, 17.195], [0.19, 7.688, 18.248], [0.825, 2.447, 22.687], [5.748, 4.195, 20.872], [3.74, 7.743, 18.461], [3.354, 4.391, 18.512], [4.643, 5.948, 21.155], [0.499, 4.195, 20.874], [6.087, 5.952, 22.677], [0.942, 0.708, 17.348], [8.526, 4.421, 16.613], [3.231, 7.699, 20.673], [5.746, 0.701, 20.873], [4.63, 2.449, 21.164], [9.693, 2.499, 18.999], [2.494, 1.062, 18.669], [5.649, 7.737, 17.463], [6.088, 9.446, 22.679], [4.51, 5.977, 19.159], [5.758, 7.699, 20.861], [9.535, 10.014, 12.892], [7.225, 0.7, 22.256], [7.21, 9.81, 18.455], [4.642, 9.449, 21.157], [7.291, 7.694, 18.515], [3.268, 2.45, 22.645], [2.809, 7.22, 12.532], [8.469, 4.188, 20.668], [5.653, 0.639, 18.192], [0.835, 5.951, 22.681], [4.927, 7.548, 12.823], [3.276, 9.45, 22.629], [4.551, 9.548, 19.12], [0.499, 0.702, 20.874], [3.218, 0.711, 20.678], [1.998, 9.529, 16.261], [2.162, 6.047, 18.15], [1.974, 4.194, 22.263], [8.519, 2.449, 22.636], [1.193, 8.27, 13.03], [0.509, 7.698, 20.864], [4.386, 4.578, 16.841], [8.482, 7.7, 20.663], [4.158, 1.13, 15.07], [8.749, 4.311, 18.559], [9.812, 9.413, 19.014], [0.835, 9.445, 22.68], [1.934, 2.952, 18.218], [3.298, 7.883, 16.531], [9.264, 6.123, 15.323], [6.776, 6.252, 15.339], [0.565, 4.632, 15.828], [5.001, 7.761, 15.101], [0.873, 2.625, 16.309], [0.603, 9.935, 14.975], [2.145, 5.981, 15.955], [6.135, 9.787, 12.712], [6.563, 3.02, 15.541], [7.084, 5.503, 18.421]]}, "notes_on_the_results": {"known_limit": "Where our DFT code holds a lanthanide's 4f shell in the core, it uses pslibrary's PAW files with an added f projector. That projector was set by agreement with VASP, so a repeat in VASP isn't wholly independent. "}, "run_times": ["melt and quench of 2 cells with the learned potential PET-MAD, 64 runs (154 atoms): 1,740 to 5,097 s each on 4 vCPUs (AMD EPYC, Intel Xeon).", "r²SCAN relaxation in our DFT code, 128 runs (154 atoms): 79 to 1,364 s each on 16 vCPUs (AMD EPYC, Intel Xeon).", "HSE06 single point in our DFT code, 4 runs (154 atoms): 399 to 471 s each on 16 vCPUs (AMD EPYC)."]}